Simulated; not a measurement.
{"formula": "InI", "space_group": "Cmcm", "property": "Seebeck coefficient against doping and temperature", "of": {"carriers": "holes"}, "method": {"name": "Boltzmann equation at a constant relaxation time, on HSE06's bands with spin–orbit coupling, as our own script fitted them to its levels and r²SCAN's", "program": "The DFT code and BoltzTraP2 26.3.1", "known_error": "In our only tests with gaps over 1 eV in r²SCAN, on three oxides and TiCoSb, whose gaps reach 2.2 eV, it fell short of all 14 measured coefficients, typically by a third."}, "notes": ["BoltzTraP2 interpolated the bands from 412 k-points that symmetry leaves distinct, and misses further points near the edges by about 1 meV.", "Each mass is that of one parabolic band with as many holes and the same conductivity or Seebeck coefficient.", "The values without an axis are for grains of all orientations side by side.", "While one sign of carrier conducts, the coefficient depends on how the relaxation time changes with energy, and not on its length. The second set of values has scattering in proportion to the density of states, which in doped crystals missed measurements by more, nearly always falling short, and sometimes had the wrong sign.", "Doping only moves the Fermi level in the static crystal's bands, which is crude at 10²¹ per cm³. Phonon drag and polarons are left out, and whether the crystal can be so doped or so heated isn't calculated.", "The remaining notes are on the crystal's structure and ground state.", "The gap of a halide in r²SCAN+rVV10 is typically 25 to 35% too narrow, by our tests."], "caution": "The crystal's structure or ground state is in some doubt; see the notes after the results.", "values": {"net_doping_per_cm3": [1e+18, 1e+19, 1e+20, 1e+21], "seebeck_coefficient_microvolt_per_K": {"300 K": [401, 213, 86, 22], "600 K": [514, 320, 153, 46], "900 K": [581, 385, 202, 71]}, "seebeck_coefficient_with_scattering_by_density_of_states_microvolt_per_K": {"300 K": [337, 153, 29, -6], "600 K": [433, 239, 80, -7], "900 K": [495, 300, 123, 1]}, "seebeck_coefficient_by_axis_microvolt_per_K": {"a": {"300 K": [403, 216, 92, 27], "600 K": [522, 328, 162, 56], "900 K": [594, 398, 216, 85]}, "b": {"300 K": [391, 202, 74, 26], "600 K": [499, 305, 145, 50], "900 K": [572, 376, 199, 72]}, "c": {"300 K": [403, 215, 86, 20], "600 K": [514, 320, 151, 42], "900 K": [579, 382, 199, 66]}}, "conductivity_over_relaxation_time_1e18_per_ohm_m_s": {"300 K": [0.12, 1.1, 10, 61], "600 K": [0.1, 1.0, 9.3, 58], "900 K": [0.09, 0.9, 8.3, 54]}, "conductivity_over_relaxation_time_by_axis_1e18_per_ohm_m_s": {"a": {"300 K": [0.067, 0.66, 6.0, 45], "600 K": [0.061, 0.61, 5.7, 43], "900 K": [0.056, 0.56, 5.4, 41]}, "b": {"300 K": [0.044, 0.43, 3.1, 20], "600 K": [0.035, 0.34, 2.9, 19], "900 K": [0.029, 0.29, 2.6, 17]}, "c": {"300 K": [0.24, 2.4, 21, 120], "600 K": [0.21, 2.1, 19, 110], "900 K": [0.19, 1.8, 17, 100]}}, "undoped_seebeck_coefficient_microvolt_per_K": {"900 K": -38}, "undoped_seebeck_coefficient_with_scattering_by_density_of_states_microvolt_per_K": {"900 K": -285}, "undoped_seebeck_coefficient_by_axis_microvolt_per_K": {"a": {"900 K": -285}, "b": {"900 K": -320}, "c": {"900 K": 160}}, "undoped_conductivity_over_relaxation_time_1e18_per_ohm_m_s": {"900 K": 0.0013}, "undoped_conductivity_over_relaxation_time_by_axis_1e18_per_ohm_m_s": {"a": {"900 K": 0.0011}, "b": {"900 K": 0.00059}, "c": {"900 K": 0.0022}}, "undoped_carriers_of_each_sign_per_cm3": {"900 K": 6700000000000000.0}, "fermi_level_below_the_valence_band_top_eV": {"300 K": [-0.05, 0.01, 0.14, 0.43], "600 K": [-0.17, -0.05, 0.11, 0.42], "900 K": [-0.32, -0.14, 0.07, 0.39]}, "conductivity_mass_in_electron_masses": {"300 K": [0.24, 0.25, 0.28, 0.46], "600 K": [0.27, 0.28, 0.3, 0.48], "900 K": [0.31, 0.31, 0.34, 0.52]}, "seebeck_mass_in_electron_masses": {"300 K": [0.49, 0.5, 0.65, 0.74], "600 K": [0.59, 0.6, 0.67, 0.78], "900 K": [0.66, 0.66, 0.71, 0.82]}, "highest_power_factor_over_relaxation_time_1e10_W_per_m_K2_s": {"300 K": 7.6, "600 K": 22, "900 K": 38}, "doping_at_that_power_factor_per_cm3": {"300 K": 1e+20, "600 K": 2e+20, "900 K": 2e+20}, "seebeck_coefficient_at_that_power_factor_microvolt_per_K": {"300 K": 75, "600 K": 126, "900 K": 143}, "with_a_coefficient_of_at_least_100_microvolt_per_K": {"highest_power_factor_over_relaxation_time_1e10_W_per_m_K2_s": {"300 K": 7.0}, "doping_at_that_power_factor_per_cm3": {"300 K": 7e+19}, "seebeck_coefficient_at_that_power_factor_microvolt_per_K": {"300 K": 101}}, "gap_of_these_bands_eV": 1.38}, "structure": {"cell": {"a": 4.83, "b": 12.651, "c": 4.713}, "sites": [["In", "4c", 0, 0.0995, 0.25], ["I", "4c", 0, 0.353, 0.25]], "relaxed_in": "r²SCAN+rVV10", "starting_structure": "a measured one from the Crystallography Open Database"}, "ground_state": {"method": "r²SCAN+rVV10", "program": "dft", "energy_above_hull_meV_per_atom": 0, "magnetic_order": "none"}, "notes_on_the_results": {"notes": ["The bands are r²SCAN's, corrected by a fit to HSE06's own levels at 59 k-points. Near the edges the fit misses a point that is left out of it by about 2 meV, on average.", "The bands have a gap of 1.38 eV, against a gap of 1.22 eV in r²SCAN with spin–orbit coupling.", "Within 0.3 eV of their top, the valence bands have maxima at a point near k = (0.56, 0.01, 0) (2 valleys) and at a point near k = (0, 1, 0.3) (2 valleys, 0.15 eV lower). Here k is in the reciprocal axes of the conventional cell. Valleys with a barrier of under 15 meV between them count as one.", "The undoped values hang on the gap, and the coefficient above all on the assumption that electrons and holes have the same relaxation time. At 900 K they hold only for a perfect crystal, since a real one's defects can outnumber so few carriers. At 300 and 600 K the gap is too wide for the sums to give them.", "The highest power factor is sought among the dopings of 10¹⁷ to 10²¹ per cm³ that give the coefficient the carriers' own sign, and leave the Fermi level within 0.5 eV of the gap. At 300 K its coefficient is under 100 μV/K in size, so the carriers' own conduction of heat would leave a poor thermoelectric.", "The remaining notes are on the crystal's structure and ground state.", "Learned potentials relaxed some other structures of this formula and put them higher, and DFT didn't calculate them, so one may still be lower."]}, "run_times": {"this_property": ["r²SCAN single point, 2 runs (4 atoms): 3 s (75 k-points) and 11 s (256 k-points) on 4 vCPUs (AMD EPYC).", "r²SCAN single point with band energies, 3 runs (4 atoms, 75 k-points): from 5 s (bands at 21 k-points) to 9 s (bands at 98 k-points) on 4 vCPUs (AMD EPYC), summing to 20 s.", "r²SCAN+SOC single point with band energies, 3 runs (4 atoms, 75 k-points): from 9 s (bands at 58 k-points) to 19 s (bands at 181 k-points) on 16 vCPUs (AMD EPYC), summing to 41 s.", "r²SCAN+SOC single point with band energies, 3 runs (4 atoms, 75 k-points): from 14 s (bands at 46 k-points) to 18 s (bands at 25 k-points) on 4 vCPUs, summing to 47 s.", "Gaussian-process model of a hybrid's correction to the bands, 3 runs: 1 to 2 s each on 4 vCPUs, summing to 4 s.", "HSE06+SOC single point with band energies, 2 runs (4 atoms, 48 k-points, light settings): 47 s (bands at 24 k-points) and 47 s (bands at 19 k-points) on 16 vCPUs (AMD EPYC).", "BoltzTraP2, band interpolation and Boltzmann transport (4 atoms, 4 bands, 412 irreducible k-points): 14 s on 4 vCPUs (Intel Xeon).", "BoltzTraP2, band interpolation and search for valleys (4 atoms, 4 bands, 412 irreducible k-points): 12 s on 4 vCPUs (Intel Xeon).", "Together these used 43 vCPU-minutes."]}}